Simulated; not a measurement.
{"formula": "CdP4", "space_group": "P2_1/c", "property": "a U for most anions' p and metals' d shells, and the gap", "method": {"name": "ACBN0, starting from the crystal as relaxed in r²SCAN", "program": "Octopus 16.4; Quantum ESPRESSO 7.5", "run_in": "PBEsol+U by ACBN0", "as_run": ["Octopus calculated a U, less its J, for each shell below, from its own orbitals and occupations by ACBN0, self-consistently in PBEsol, without spin or spin–orbit coupling and with no atom moved."], "by_quantity": ["band gap: PBEsol with ACBN0's U's"], "in_general": "ACBN0 gives most anions' p shells and most metals' filled or filling d shells a U, from their Hartree–Fock energy, self-consistently in PBEsol without spin–orbit coupling. Its orbitals aren't orthogonalised, which can change gaps by 1 eV. A magnet starts from its ground state's order, and its orbitals' states aren't searched. On 67 crystals, four magnetic, our tests missed measured gaps by 0.5 eV on average, and by up to 2.4. Octopus calculates the U's and the bands, and Quantum ESPRESSO checks the gap with the same U's. Our own scripts read the gaps from them."}, "notes": ["Octopus calculated a U, less its J, for each shell below, from its own orbitals and occupations by ACBN0, self-consistently in PBEsol, without spin or spin–orbit coupling and with no atom moved.", "The band edges were sought on the k-mesh, and at the ground state's own edges and nearest valleys."], "structure": {"cell": {"a": 5.29, "b": 5.176, "c": 7.662, "beta": 99.48}, "sites": [["Cd", "2a", 0, 0, 0], ["P", "4e", 0.2622, 0.2104, 0.7517], ["P", "4e", 0.3995, 0.602, 0.1002]], "relaxed_in": "r²SCAN", "starting_structure": "a measured one from the Crystallography Open Database"}, "values": {"band_gap_by_ACBN0_in_eV": 0.92, "mean_U_of_the_most_electronegative_anion's_p_shell_by_ACBN0_in_eV": 4.9}, "notes_on_the_results": {"notes": ["Hubbard U: Cd 4d 11.22, P1 3p 4.63 and P2 3p 5.16 eV. No other shell gets one. A state counts towards a U by its share on that shell, so the U is smaller, often by half, where the shell's band mixes with another.", "Band gap: those U's give 0.92 eV (Quantum ESPRESSO, which checks it, gives 0.95 eV). It is indirect, and the least direct one is 1.09 eV. In plain PBEsol, on the same structure, the gap is 0.38 eV."]}, "run_times": {"this_calculation": ["Octopus, PBEsol ACBN0 self-consistent DFT+U ground state with a second run without U (10 atoms, 32 k-points, 32×32×46 real-space grid): 8.6 min on 16 vCPUs (Intel Xeon)."]}}